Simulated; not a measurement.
{"formula": "Ni5PtSn2", "space_group": "I4/mmm", "property": "orbital make-up of the electronic states", "method": {"name": "r²SCAN, with Löwdin's projections of the states", "program": "our DFT code", "known_error": "In our tests on 61 crystals, our DFT code and VASP agreed within 0.05 eV on a centre and 1 point on a share nine times in ten, but another choice of orbitals often changes a share by 10 to 60% of itself, and typically moves a centre by 0.1 eV, or by 0.3 for an early metal's d and 0.7 for a metal's p."}, "notes": ["Our DFT code projects the states on free atoms' orbitals, made orthogonal by Löwdin's method, and our own script averages over energy, so counts and shares are approximate.", "A shell's centre is the mean energy of the middle 80% of its filled states, over all its element's atoms, and its marks are the means around their 10% and 90% points. Its count includes its share of the bonds, so a formally empty shell has one too.", "Energies are from the Fermi level, and states are counted down to −12 eV, or −17 for Sn 5s and Sn 5p. A shell may have gaps between its marks, so its centre is a mean and needn't be a level. Weight in a distant band can pull a mark far out, and the centre too.", "Densities of states are of both spins, and are converged to about 5%, except beside narrow peaks and in dips. Those at the Fermi level are averaged over about 0.1 eV, so beside a steep edge they take in its tail.", "The rest of the states lies in shells that aren't named, such as most elements' outer s, or in no orbital, as between the atoms. Most metals' empty p shells aren't projected on, so their neighbours' counts and shares take in part of that weight.", "These states are calculated without spin–orbit coupling, which would split Pt 5d and Sn 5p."], "structure": {"cell": {"a": 5.365, "c": 7.384}, "sites": [["Ni", "2a", 0, 0, 0], ["Ni", "8f", 0.25, 0.25, 0.25], ["Pt", "2b", 0, 0, 0.5], ["Sn", "4c", 0, 0.5, 0]], "relaxed_in": "r²SCAN", "starting_structure": "a calculated one from the Alexandria database"}, "values": {"filled_shells": {"Ni 3d": {"electrons_per_atom": 8.9, "centre_eV": -1.62, "lower_mark_eV": -3.4, "upper_mark_eV": -0.5}, "Pt 5d": {"electrons_per_atom": 9.0, "centre_eV": -4.02, "lower_mark_eV": -5.9, "upper_mark_eV": -1.2}, "Sn 5s": {"electrons_per_atom": 1.5, "centre_eV": -8.44, "lower_mark_eV": -10.7, "upper_mark_eV": -2.3}, "Sn 5p": {"electrons_per_atom": 2.9, "centre_eV": -4.64, "lower_mark_eV": -7.3, "upper_mark_eV": -2.0}}, "states_at_the_fermi_level_per_eV_per_atom": 0.43, "mean_states_per_eV_per_atom_in_ranges_from_the_fermi_level": {"−1.5 to 0 eV": 2.15, "−0.3 to 0 eV": 1.01, "0 to 0.3 eV": 0.26, "0 to 1.5 eV": 0.42}, "shares_at_the_fermi_level_percent": {"Ni 3d": 88, "Pt 5d": 7, "Sn 5p": 4, "the rest": 1}, "states_at_the_fermi_level_per_eV_per_atom_of_its_element": {"Ni 3d": 0.6, "Pt 5d": 0.25, "Sn 5s": 0.002, "Sn 5p": 0.062}}, "ground_state": {"method": "r²SCAN", "program": "our DFT code", "energy_above_hull_meV_per_atom": 41, "magnetic_order": "none"}, "notes_on_the_results": {"notes": ["Within 1.5 eV of the Fermi level the density of states, per eV and atom and averaged over about 0.1 eV, is highest (3.74) at −1.20 eV. It stays above half of that from −1.53 to −0.63 eV, which reaches beyond those 1.5 eV. Within 1.5 eV of the Fermi level it is lowest (0.23) at +0.20 eV."]}, "run_times": {"this_property": ["Our DFT code, r²SCAN single point with density of states (8 atoms, 9×9×9 k-mesh, 17×17×17 k-mesh for the density of states): 38 s on 16 vCPUs (AMD EPYC)."]}}